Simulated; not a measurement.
{"formula": "Mg4V2O9", "space_group": "P-3c1", "property": "elastic stiffness", "method": {"name": "r²SCAN, from the stresses under strains of about 1% with the atoms relaxed, at 0 K", "program": "dft", "known_error": "In our tests of r²SCAN on semiconductors and insulators without moments, the bulk modulus was typically 6% from the measured one (167 crystals), and the shear modulus 4%, mostly too high (57)."}, "notes": ["The constants are the independent ones, in Voigt's notation, with x along a and y in the plane of a and b.", "The first three moduli are a polycrystal's, as Hill's means of Reuss's and Voigt's bounds, and they give the sound speeds and the Debye temperature. The hydrostatic bulk modulus is a single crystal's, in the limit of zero pressure. The minimum conductivity is Cahill's estimate of what vibrations alone would carry in the same solid fully disordered, at high temperature, and isn't the crystal's.", "An elastically stable crystal can still have unstable vibrations.", "The remaining notes are on the crystal's structure and ground state.", "In our tests on thirteen oxides of pentavalent V, the gap in r²SCAN was from 13% narrower than the measured one to 30% wider, and more often wider."], "values": {"bulk_modulus_GPa": 169, "shear_modulus_GPa": 71.3, "young_modulus_GPa": 188, "poisson_ratio": 0.31, "elastically_stable": true, "elastic_constants_GPa": {"C11": 308, "C12": 130, "C13": 84.4, "C33": 309, "C44": 50.3, "C14": 23.9}, "density_g_per_cm3": 3.83, "hydrostatic_bulk_modulus_GPa": 169, "bulk_modulus_bounds_GPa": [169, 169], "shear_modulus_bounds_GPa": [62.8, 79.8], "universal_anisotropy_index": 1.4, "bulk_over_shear_modulus": 2.37, "young_moduli_along_x_y_z_GPa": [223, 223, 277], "linear_compressibilities_along_x_y_z_per_TPa": [1.85, 1.85, 2.22], "longitudinal_sound_speed_km_per_s": 8.3, "transverse_sound_speed_km_per_s": 4.31, "mean_sound_speed_km_per_s": 4.83, "debye_temperature_K": 669, "minimum_lattice_thermal_conductivity_W_per_m_K": 2.0}, "structure": {"cell": {"a": 5.027, "c": 13.582}, "sites": [["Mg", "4d", "1/3", "2/3", 0.0201], ["Mg", "4d", "1/3", "2/3", 0.3073], ["V", "4c", 0, 0, 0.1448], ["O", "6f", 0.2824, 0, 0.25], ["O", "12g", 0.0303, 0.3304, 0.9133]], "relaxed_in": "r²SCAN", "starting_structure": "a calculated one from the Alexandria database"}, "ground_state": {"method": "r²SCAN", "program": "dft", "energy_above_hull_meV_per_atom": 70, "magnetic_order": "none"}, "run_times": {"this_property": ["r²SCAN relaxation in a fixed cell for the elastic constants, 3 runs (30 atoms, 72 k-points, 5 steps): 4 s each on one H100 GPU, summing to 11 s.", "r²SCAN relaxation in a fixed cell for the elastic constants, 2 runs (30 atoms, 72 k-points): 17 s (2 steps) and 18 s (5 steps) on 16 vCPUs.", "Together these used 9.3 vCPU-minutes and 11 s of an H100."]}}